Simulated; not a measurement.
{"step": "Ti(CH3)Cl3* → Ti(CH2)Cl3* + H*", "covered_by": "Al*, 24 in the cell, or 17.5 a nm²", "face": "γ-TiAl(110)", "about": "Part of a network of reactions for the thermal atomic layer deposition of TiAl on itself. The slab was cut from the crystal at rev-vdW-DF2's lattice (a = 2.808, c = 4.064 Å), and is 8.4 Å thick, with its lowest 57% of atoms held and Al outermost. Its indices are those of the usual four-atom cell, whose a is √2 times that one. In rev-vdW-DF2 it had the lowest surface energy, by only 1 to 3%, of 8 endings of 5 low-index faces that aren't polar, each in its smallest cell, at chemical potentials midway between those of the film's equilibria with its two neighbouring solids. In rev-vdW-DF2's tests of this slab with Cl, CO and an adatom, a finer k-mesh than the energies' moved an energy of adsorption by up to 0.02 eV (1.3%), a wider cell (where the site was the same) by 0.02 eV (1.4%), and more held layers by 0.09 eV (6.0%), where the percentages are of those energies' mean size. The film is taken to be this form of the crystal, though it may grow in another, or be amorphous. The clean slab has no moment in rev-vdW-DF2, but r²SCAN+rVV10 has a magnetic state that is 5 meV an atom lower, which isn't used.", "method": "Plane-wave PAW DFT in our DFT code. rev-vdW-DF2 made the structures and vibrations, from starts that learned potentials proposed, and r²SCAN+rVV10, optB88-vdW and RPBE are single points on those structures. optB88-vdW is close kin to rev-vdW-DF2, so their agreement shows little. RPBE has no dispersion, so it binds large fragments too weakly, to the slab and to each other. A star marks what is adsorbed. Energies are electronic, with no zero-point energy unless they say so. PET-MAD ran with D3 dispersion. The slab is Al48Ti36, with its lowest 48 atoms held, in a cell of 1.37 nm² by 30 Å, with a dipole correction. Its k-mesh is 2×2 shifted for structures and 3×3 for energies, which are extrapolated from a Gaussian smearing of 0.2 eV. Each energy had a search for lower electronic states. rev-vdW-DF2's also tested for a magnet, and the other methods have spin only where it found one. In a bond or a structure the slab's atoms are marked (s) and the layer's (l), and z is from the slab's highest atom under the layer alone. Atoms count as bonded within 1.22 times the sum of their covalent radii plus 0.1 Å, and hollows of different stacking aren't told apart. Wavenumbers are with the slab held still, so by the reduced mass the stretch of a bond to one of its atoms is too low, by up to about half where that atom is much the lighter. The layer is held still too, so the stretch of a heavy atom's bond to one of its light atoms can be several times too low. The layer serves as the surface. Its atoms stay near their places in the lowest arrangement found in which all touch the slab, and none of the slab's moves by over about 1.8 Å. Each energy is taken against that layer alone. Whatever the equation names is added to the whole layer. Whether such a layer would form, or last at a process's temperature, isn't tested here. Each reactant and product is at its lowest found, in a cell of its own with the whole layer. But Ti(CH3)Cl3* was sought by landing the free molecule, so a lower form may lie behind a barrier. A path may pass through such a form, and the values still count from the given one.", "the_layer_alone_in_rev-vdW-DF2": {"copies_by_their_bonds": {"Al to 4 Al and 1 Ti": 12, "Al to 1 Al": 12}, "contacts_of_bonding_length_between_copies": {"Al–Al": 72}}, "search": "The learned potential PET-MAD began 36 scans and 80 guesses with the bonds half made, and refined the lowest. DFT tried 3 of its lowest paths, and a lower one may exist. Moves between sites are taken to be faster than the step.", "known_errors": ["Against 15 barriers of small molecules on Ru, Rh, Ir and NiAl, derived from measurements (three are those of functionals that match molecular beams, one of them RPBE), the mean absolute error was 0.41 eV (46% of the mean size) in rev-vdW-DF2, 0.50 (55%) in r²SCAN+rVV10, 0.35 (39%) in optB88-vdW and 0.16 (18%) in RPBE. On average rev-vdW-DF2 put the 7 from the gas 0.56 eV (77%) too low, the 5 splittings on the surface 0.29 eV (31%) too low and the 3 recombinations 0.28 eV (22%) too high. In rev-vdW-DF2, 29 differences between them of over 0.2 eV (0.87 on average) were 58% off, and 86% had the right sign. So rev-vdW-DF2 missed our pass mark (0.2 eV and 25%, with differences under 50% off and 85% right in sign). RPBE met it. Trends between faces are barely tested. No measured case had a halogen, a precursor or a large ligand, or was on Mo or a silicide.", "In all 26 whole reactions that were checked against tabulated enthalpies (of metal halides, carbonyls and RuO₄), all four methods put the way from the gaseous precursor to the film too far uphill, by a mean 1.6 to 1.9 eV a molecule (47% to 57% of the mean size). Their spread doesn't show this error, and how it's shared among the steps is unknown.", "That check is of clean faces. Among spectators only two values were checked, water's binding among O on Ru and CO's barrier to burning among O on Rh (with 0.44 of a layer, against the measured 0.5), and the mean absolute error was 0.18 eV (20% of the mean size) in rev-vdW-DF2, 0.33 (37%) in r²SCAN+rVV10, 0.18 (21%) in optB88-vdW and 0.27 (30%) in RPBE. These are too few for a pass.", "A lower arrangement may exist. A fragment that is no step's reactant has seldom had such a start.", "Of 161 random states and tops on covered faces, a search twice as long from another seed found one lower by over 0.1 eV for 29 (18%), by 1.12 eV at most, and only a higher one for 25. It found one for 1 of the 2 that had none.", "In 14 random cases with no spin in the narrower cells, VASP's r²SCAN+rVV10 gave the saddles' heights over their two ends within 0.008 eV of this program's on average (1.0% of their mean size), and 0.04 eV at worst."], "outcome": "The top is a saddle that was converged on DFT's forces, with a negative curvature along its mode. DFT relaxations from its two sides gave the structures before and after it. Those could stop at 0.05 eV/Å, so either may be a shelf and no true minimum. It's the highest point of a path of several stages, not all of which DFT followed.", "top_above_the_free_molecule_eV": {"covered": {"r²SCAN+rVV10": 0.02, "optB88-vdW": -0.11, "RPBE": 1.09, "signs": "differ, but only by RPBE's"}, "clean": {"rev-vdW-DF2": -0.95, "r²SCAN+rVV10": -1.04, "optB88-vdW": -0.97, "RPBE": 0.33}}, "rise_of_the_top_from_the_clean_face_eV": {"r²SCAN+rVV10": 1.05, "optB88-vdW": 0.86, "RPBE": 0.76, "signs": "agree"}, "in_rev-vdW-DF2": {"apart": {"H*": "H to 2 Al"}, "along_the_path": {"before": {"eV_against_the_top_on_the_structures_mesh": -0.72, "parting_C2–H4_Å": 1.1, "bonded": "Ti to 2 Al; C to 1 Al"}, "top": {"eV_against_the_top_on_the_structures_mesh": 0.0, "parting_C2–H4_Å": 1.53, "bonded": "Ti to 2 Al; C to 1 Al; H to 2 Al; Cl to 1 Al"}, "after": {"eV_against_the_top_on_the_structures_mesh": -0.67, "parting_C2–H4_Å": 2.88, "bonded": "Ti to 2 Al; C to 1 Al; H to 1 Al; Cl to 1 Al"}}, "at_the_top": {"bonds_to_the_slab_Å": {"Ti1–Al(l)": [2.8, 2.96], "C2–Al(l)": [2.11], "H4–Al(l)": [1.92, 1.94], "Cl7–Al(l)": [2.43]}, "own_bonds_Å": {"Ti1–C2": 2.06, "C2–H3": 1.1, "C2–H5": 1.1, "Ti1–Cl6": 2.28, "Ti1–Cl7": 2.46, "Ti1–Cl8": 2.24}, "bader_charge_e": -1.59, "bader_charges_e": {"Ti1": 1.63, "C2": -0.93, "H3": 0.06, "H4": -0.44, "H5": 0.06, "Cl6": -0.64, "Cl7": -0.77, "Cl8": -0.56}, "work_function_eV": {"the_layer_alone": 4.44, "with_it": 5.0}, "structure_Å": "Ti1 0.00 0.00 5.39; C2 0.03 -2.02 4.99; H3 0.92 -2.41 5.51; H4 0.07 -3.21 4.03; H5 -0.91 -2.40 5.43; Cl6 2.21 0.57 5.28; Cl7 -2.32 0.75 5.09; Cl8 -0.29 0.30 7.59; Al(l) 0.12 -1.62 2.92; Al(l) 0.14 1.23 2.88; Al(l) 0.13 -4.72 2.84; Al(l) -3.64 1.01 3.06"}}, "notes": ["In rev-vdW-DF2 the minimum just before the top lies 0.27 eV below the lowest state that the reactant's own search found, so no energy or rate is taken from that state."], "run_times": ["a search for a fragment's layers with the learned potential PET-MAD (114 atoms): 3,559 s on 16 vCPUs (AMD EPYC).", "anneals by molecular dynamics, and relaxations with a learned potential, and not DFT (108 atoms): 106 s on one shared H100.", "relaxations with a learned potential, and not DFT (108 atoms): 1 s on one shared H100.", "rev-vdW-DF2 relaxation of a slab in our DFT code, 2 runs (108 atoms): 40 to 43 s each on 16 vCPUs (AMD EPYC).", "rev-vdW-DF2 single point on a slab in our DFT code, with a search for lower electronic states, 4 runs (108 to 116 atoms): 25 to 581 s each on 16 vCPUs (AMD EPYC, Intel Xeon).", "a search for a fragment's poses with the learned potential PET-MAD (116 atoms): 544 s on 16 vCPUs (AMD EPYC).", "a search for a step's saddles with the learned potential PET-MAD (116 atoms): 4,084 s on 16 vCPUs (Intel Xeon).", "rev-vdW-DF2 search for a saddle and its ends in our DFT code, with the learned potential PET-MAD choosing the steps (116 atoms): 5,200 s on 16 vCPUs (AMD EPYC).", "r²SCAN+rVV10 single point on a slab in our DFT code, with a search for lower electronic states, 2 runs (108 to 116 atoms): 338 to 521 s each on 16 vCPUs (Intel Xeon).", "optB88-vdW single point on a slab in our DFT code, with a search for lower electronic states, 2 runs (108 to 116 atoms): 95 to 127 s each on 16 vCPUs (Intel Xeon).", "RPBE single point on a slab in our DFT code, with a search for lower electronic states, 2 runs (108 to 116 atoms): 35 to 67 s each on 16 vCPUs (AMD EPYC, Intel Xeon).", "rev-vdW-DF2 force constants of an adsorbate by finite differences in our DFT code, 2 runs (116 atoms): 415 to 1,232 s each on 16 vCPUs (AMD EPYC, Intel Xeon)."]}